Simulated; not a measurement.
{"formula": "C17H15BrO3S", "space_group": "P-1", "property": "refractive index and optical absorption", "method": {"name": "r²SCAN+rVV10 by independent particles, moved to HSE06's gap, without excitons, local fields, phonons or spin–orbit coupling", "program": "dft", "known_error": "In our tests on three crystals of molecules or rare-gas atoms the refractive index was 6 to 9% too high, partly because their relaxed cells are denser than the measured ones."}, "notes": ["Local fields, which are strong in a molecule or a molecular ion, would lower the index most along its bonds, and can halve the birefringence, though they hardly changed a carbonate's.", "The onsets rest on HSE06's gap, which is too narrow in such crystals, and leave out excitons, which lower a real edge and so take back much of that error, or reverse it. In our two tests, that gap lay 0.3 and 0.4 eV above the measured edge of absorption.", "Coordinates of k are in the reciprocal axes of the conventional cell.", "The remaining notes are on the crystal's structure and ground state.", "In a crystal of molecules, the gap in r²SCAN+rVV10 was typically 35 to 45% narrower than by G₀W₀ in our tests."], "values": {"refractive_index_at_long_wavelengths": 1.81, "electronic_permittivity": 3.29, "refractive_index_at_589_nm": 1.87, "refractive_index_at_589_nm_by_polarisation": {"at 29° from a": 1.72, "at 24° from c": 1.85, "at 39° from b": 2.02}, "birefringence_at_long_wavelengths": 0.269, "birefringence_at_589_nm": 0.305, "abbe_number": 21, "onset_of_direct_absorption_at_1_per_μm_eV": 4.17, "onset_above_band_gap_eV": 0.03, "onset_of_direct_absorption_at_10_per_μm_eV": 4.28, "direct_absorption_at_589_nm_per_μm": 0, "efficiency_of_an_ideal_solar_cell_0.5_μm_thick_by_direct_absorption_percent": 0.0}, "structure": {"cell": {"a": 7.902, "b": 9.808, "c": 9.97, "alpha": 78.73, "beta": 78.93, "gamma": 77.73}, "sites": [["C", "2i", 0.0292, 0.2943, 0.3944], ["C", "2i", 0.0725, 0.5625, 0.6371], ["C", "2i", 0.0966, 0.186, 0.3202], ["C", "2i", 0.1678, 0.1227, 0.5342], ["C", "2i", 0.1884, 0.072, 0.4094], ["C", "2i", 0.2168, 0.1141, 0.7779], ["C", "2i", 0.237, 0.0496, 0.6507], ["C", "2i", 0.25, 0.3839, 0.9725], ["C", "2i", 0.269, 0.2498, 0.0514], ["C", "2i", 0.2785, 0.6027, 0.1944], ["C", "2i", 0.2844, 0.9366, 0.3973], ["C", "2i", 0.3326, 0.9147, 0.6373], ["C", "2i", 0.3544, 0.8626, 0.5133], ["C", "2i", 0.3967, 0.4319, 0.8929], ["C", "2i", 0.4206, 0.7868, 0.0266], ["C", "2i", 0.4338, 0.1638, 0.0528], ["C", "2i", 0.4373, 0.6527, 0.1082], ["H", "2i", -0.0052, 0.4829, 0.6371], ["H", "2i", 0.0907, 0.185, 0.794], ["H", "2i", 0.1148, 0.547, 0.7372], ["H", "2i", 0.1219, 0.4502, 0.9725], ["H", "2i", 0.188, 0.5463, 0.558], ["H", "2i", 0.1723, 0.6224, 0.1333], ["H", "2i", 0.2241, 0.0335, 0.8697], ["H", "2i", 0.2309, 0.6601, 0.2822], ["H", "2i", 0.3198, 0.1762, 0.7684], ["H", "2i", 0.3029, 0.8927, 0.303], ["H", "2i", 0.3071, 0.49, 0.2352], ["H", "2i", 0.2918, 0.8528, 0.027], ["H", "2i", 0.3899, 0.85, 0.7242], ["H", "2i", 0.3814, 0.537, 0.832], ["H", "2i", 0.4474, 0.0589, 0.1139], ["O", "2i", 0.0711, 0.7163, 0.8897], ["O", "2i", 0.0702, 0.2568, 0.5247], ["O", "2i", 0.1035, 0.0383, 0.1345], ["S", "2i", 0.0826, 0.185, 0.1484], ["Br", "2i", 0.492, 0.6785, 0.5033]], "relaxed_in": "r²SCAN+rVV10", "starting_structure": "a measured one from the Crystallography Open Database"}, "ground_state": {"method": "r²SCAN+rVV10", "program": "dft", "energy_above_hull_meV_per_atom": 208, "magnetic_order": "none"}, "notes_on_the_results": {"notes": ["Every transition is moved up by 0.72 eV, which makes the least direct gap 4.17 eV, as in HSE06. The band gap in HSE06 is 4.15 eV, and without phonons nothing is absorbed between the two.", "The transition across r²SCAN+rVV10's least direct gap, at a point near k = (0.27, 0.18, −0.11), is weak: its Kane energy 2|p|²/m is 0.10 eV, as a mean over polarisations. The first transition at that point whose mean Kane energy is 1 eV or more lies 0.53 eV higher.", "Some polarisation reaches 1 per μm at 4.17 eV, and at 4.52 eV all of them do, a spread of 0.35 eV. The first polarisation lies at 50° from c and the last at 38° from b, 78° apart.", "Up to 11 eV, the mean ε₂, smoothed by 0.1 eV, has peaks of 3.2 at 4.7 eV, 4.2 at 5.8 eV and 0.92 at 7.9 eV."]}, "run_times": {"this_property": ["HSE06 single point with band energies (74 atoms, 8 k-points, bands at 7 k-points): 52 s on 32 vCPUs (Intel Xeon).", "r²SCAN+rVV10 single point with independent-particle optics (74 atoms, 30 k-points, 292 bands, k·p interpolation between the k-points): 1.8 min on 16 vCPUs (Intel Xeon).", "r²SCAN+rVV10 single point with independent-particle optics (74 atoms, 30 k-points, 1 k-point for the optics, 103 empty bands): 53 s on 16 vCPUs (Intel Xeon).", "Together these used 70 vCPU-minutes."]}}